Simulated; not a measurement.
{"formula": "La4NiRh", "space_group": "P2_1/m", "property": "orbital make-up of the electronic states", "method": {"name": "r²SCAN, with Löwdin's projections of the states", "program": "our DFT code", "known_error": "In our tests on 61 crystals, our DFT code and VASP agreed within 0.05 eV on a centre and 1 point on a share nine times in ten, but another choice of orbitals often changes a share by 10 to 60% of itself, and typically moves a centre by 0.1 eV, or by 0.3 for an early metal's d and 0.7 for a metal's p."}, "notes": ["Our DFT code projects the states on free atoms' orbitals, made orthogonal by Löwdin's method, and our own script averages over energy, so counts and shares are approximate.", "A shell's centre is the mean energy of the middle 80% of its filled states, over all its element's atoms, and its marks are the means around their 10% and 90% points. Its count includes its share of the bonds, so a formally empty shell has one too.", "Energies are from the Fermi level, and states are counted down to −12 eV, or −17 for La 5d. A shell may have gaps between its marks, so its centre is a mean and needn't be a level. Weight in a distant band can pull a mark far out, and the centre too.", "Densities of states are of both spins, and are converged to about 5%, except beside narrow peaks and in dips. Those at the Fermi level are averaged over about 0.1 eV, so beside a steep edge they take in its tail.", "The rest of the states lies in shells that aren't named, such as most elements' outer s, or in no orbital, as between the atoms. Most metals' empty p shells aren't projected on, so their neighbours' counts and shares take in part of that weight.", "The d shell of La is wide enough to take in part of the neighbours' states, so its weight in the filled states and at the Fermi level can be too high.", "The f shell of La is empty in the free atom, so its count is mixed in from other states, and its weight in the filled states and at the Fermi level depends much on the projection."], "structure": {"cell": {"a": 6.559, "b": 7.082, "c": 7.783, "beta": 107.36}, "sites": [["La", "2e", 0.049, 0.25, 0.3899], ["La", "2e", 0.0498, 0.25, 0.8853], ["La", "4f", 0.4992, 0.0002, 0.2549], ["Ni", "2e", 0.7251, 0.25, 0.5564], ["Rh", "2e", 0.7444, 0.25, 0.0598]], "relaxed_in": "r²SCAN", "starting_structure": "a calculated one from the Alexandria database"}, "values": {"filled_shells": {"La 5d": {"electrons_per_atom": 2.2, "centre_eV": -1.58, "lower_mark_eV": -3.1, "upper_mark_eV": -0.2}, "La 4f": {"electrons_per_atom": 0.2, "centre_eV": -1.57, "lower_mark_eV": -2.9, "upper_mark_eV": -0.2}, "Ni 3d": {"electrons_per_atom": 8.8, "centre_eV": -1.98, "lower_mark_eV": -2.4, "upper_mark_eV": -1.6}, "Rh 4d": {"electrons_per_atom": 8.3, "centre_eV": -2.65, "lower_mark_eV": -3.1, "upper_mark_eV": -1.9}}, "states_at_the_fermi_level_per_eV_per_atom": 1.1, "mean_states_per_eV_per_atom_in_ranges_from_the_fermi_level": {"−1.5 to 0 eV": 0.77, "−0.3 to 0 eV": 0.95, "0 to 0.3 eV": 1.09, "0 to 1.5 eV": 1.25}, "shares_at_the_fermi_level_percent": {"La 5d": 70, "La 4f": 7, "Ni 3d": 5, "Rh 4d": 4, "the rest": 14}, "states_at_the_fermi_level_per_eV_per_atom_of_its_element": {"La 5d": 1.15, "La 4f": 0.11, "Ni 3d": 0.33, "Rh 4d": 0.29}}, "ground_state": {"method": "r²SCAN", "program": "our DFT code", "energy_above_hull_meV_per_atom": 38, "magnetic_order": "none"}, "notes_on_the_results": {"notes": ["Within 1.5 eV of the Fermi level the density of states, per eV and atom and averaged over about 0.1 eV, is highest (1.98) at the upper end of that range. Within 1.5 eV of the Fermi level it is lowest (0.24) at −1.45 eV."]}, "run_times": {"this_property": ["Our DFT code, r²SCAN single point with density of states (12 atoms, 150 k-points, 990-point k-mesh for the density of states): 82 s on 16 vCPUs (AMD EPYC)."]}}